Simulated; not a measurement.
{"formula": "RbK2NaBr4", "space_group": "Cmcm", "property": "effective masses", "method": {"name": "r²SCAN+rVV10 without spin–orbit coupling or phonons, as the bare bands' conductivity masses, averaged over each edge's carriers at 300 K", "program": "The DFT code and BoltzTraP2 26.3.1", "known_error": "We have no test on bands as narrow as its holes', whose masses depend strongly on the functional, and whose real carriers often hop as small polarons, while in our tests the electrons' masses of 12 semiconductors were 8% off HSE06's."}, "notes": ["A carrier's mass is the harmonic mean over directions.", "The distance to the next band is the least at one k-point, among the states within 0.1 eV of the edge.", "Values are capped at 50 mₑ. A heavier mass is only rough, and the interpolation's noise can make it far too light.", "The remaining notes are on the crystal's structure and ground state.", "The gap of a halide in r²SCAN+rVV10 is typically 25 to 35% too narrow, by our tests."], "structure": {"cell": {"a": 4.681, "b": 15.513, "c": 15.697}, "sites": [["Rb", "4c", 0, 0.1257, 0.25], ["K", "8f", 0, 0.37, 0.0492], ["Na", "4c", 0, 0.8615, 0.25], ["Br", "4a", 0, 0, 0], ["Br", "4c", 0, 0.458, 0.25], ["Br", "8f", 0, 0.2617, 0.6231]], "relaxed_in": "r²SCAN+rVV10", "starting_structure": "a calculated one from the Alexandria database"}, "values": {"electron_mass_mₑ": 0.4, "electron_masses_by_direction_mₑ": {"along a": 0.39, "along b": 0.4, "along c": 0.4}, "electron_density_of_states_mass_mₑ": 0.39, "effective_density_of_conduction_states_at_300_K_per_cm3": 6.2e+18, "conduction_bottom_at": "Γ", "distance_to_the_next_conduction_band_eV": 0.62, "hole_mass_mₑ": 7.7, "hole_masses_by_direction_mₑ": {"along c": 3.5, "along a": 12, "along b": "over 50"}, "hole_density_of_states_mass_mₑ": 8.5, "effective_density_of_valence_states_at_300_K_per_cm3": 6.3e+20, "valence_top_at": "Γ", "distance_to_the_next_valence_band_eV": 0.0}, "ground_state": {"method": "r²SCAN+rVV10", "program": "dft", "energy_above_hull_meV_per_atom": 56, "magnetic_order": "none"}, "notes_on_the_results": {"notes": ["Holes, whose edge lies at Γ: 3.52 mₑ along c, 11.8 along a and over 55 along b, with a harmonic mean of 7.74. Their density-of-states mass, with all bands and valleys, is 8.54 mₑ. At the edge's own wavevector, the next band lies 0.04 eV lower. Among the states within 0.1 eV of the edge, that vertical distance falls to zero."]}, "run_times": {"this_property": ["r²SCAN+rVV10 single point with band energies, 6 runs (16 atoms, 20 k-points): from 6 s (bands at 28 k-points) to 57 s (bands at 320 k-points) on 16 vCPUs, summing to 2.4 min.", "BoltzTraP2, band interpolation and Boltzmann transport (16 atoms, 12 bands, 360 irreducible k-points): 9 s on 4 vCPUs (AMD EPYC).", "Together these used 38 vCPU-minutes."]}}